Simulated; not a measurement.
{"material": "amorphous Hf₆₂Al₂₂Si₈Zr₈ oxide", "nominal_atomic_percent": {"Al": 7.61, "Hf": 21.45, "O": 65.4, "Si": 2.77, "Zr": 2.77}, "how_its_cells_were_made": "The learned potential PET-MAD-S 1.6 cooled 6 melts of about 101 atoms (starting temperature 4000 to 4400 K) at 89 to 97 K/ps, with its pressure corrected to DFT's, to 45% of their starting temperature, and then to 300 K in a few ps. VASP, in r²SCAN+rVV10 without spin, then relaxed each glass's atoms and volume at 0 K. Springs kept the hot anions from pairing. So fast a quench leaves more disorder than a real glass has, and the composition may really crystallise or unmix.", "cells": 6, "density": {"method": "The volume that VASP's r²SCAN+rVV10 gave after the learned potential's quench.", "known_error": "It was 4% from the measured density (root mean square) in 45 oxide glasses and dense films.", "g_per_cm3": 7.43}, "thermal_conductivity": {"method": "Calculated by the harmonic theory of Allen and Feldman, in r²SCAN+rVV10 without spin, by our plane-wave PAW DFT code. That relaxed each cell's atoms again at its volume, to 0.003 eV/Å, and found its force constants by perturbation theory, at 500 eV and Γ. They were interpolated to 4×4×4 wavevectors, with the long-ranged forces of the Born charges. A mode's diffusivity sums its couplings to the others by the heat flux, and we gave that sum's delta function a Gaussian's standard deviation of 1.2 to 1.3 meV, which is four spacings of the lower half of the modes. The modes have Bose–Einstein statistics, and the structure is frozen at every temperature. Anharmonicity, the long free paths of sound waves, any electrons' heat and a film's interfaces are left out.", "known_error": "It usually reads low, and it failed its check on films. For about 55 bulk oxide glasses at room temperature, it gave a median 0.8 of the measured value, and 0.65 to 1.1 for eight in ten. About a quarter of those were measured as diffusivities, which we multiplied by our own heat capacities. For 19 oxide and nitride films the median was 0.8 too, but that range was 0.5 to 1.6, and it predicted the changes between one laboratory's films no better than assuming none. In–Zn and In–Ga–Zn oxides read 0.45 to 0.75, and no oxide of Hf or Zr could be checked. Other temperatures are nearly unchecked, and the cold values can be much lower still, as Si₃N₄'s was at 100 K.", "numerical_tests": "In tests on three to fourteen oxide cells each, other k-points, a higher cutoff or HSE06 moved the value at 300 K by under 2%. Twice the atoms moved Al₂O₃'s by 2%, and SiO₂'s by −1 ± 8%. VASP's force constants, with our own sum, agreed within 3% in two cells.", "at_300_k_w_per_m_k": 0.798, "its_standard_error_over_the_cells": 0.01, "by_cell_at_300_k_w_per_m_k": {"1": 0.766, "2": 0.864, "3": 0.794, "4": 0.765, "5": 0.808, "6": 0.789}, "thermal_diffusivity_at_300_k_mm2_per_s": 0.322, "by_temperature_w_per_m_k": {"100 K": 0.369, "150 K": 0.522, "200 K": 0.642, "250 K": 0.732, "300 K": 0.798, "400 K": 0.882, "500 K": 0.929, "600 K": 0.958}}, "minimum_thermal_conductivity": {"method": "Cahill and Pohl's formula, for comparison, with the speeds of sound from Voigt's averages of VASP's r²SCAN+rVV10 elastic constants. For those a learned potential proposed how the ions follow a strain.", "known_error": "For about 75 oxides and nitrides, the value at 300 K was a median 1.0 times the measured one, and 0.7 to 1.6 for eight in ten. Such cells' Young's moduli average about a fifth under the measured ones, so the speeds are probably a tenth low.", "longitudinal_and_transverse_speeds_km_per_s": [5.1, 2.64], "at_300_k_w_per_m_k": 0.97, "at_high_temperature_w_per_m_k": 1.1}, "thermodynamics": {"method": "Our harmonic sums over the same r²SCAN+rVV10 modes of our DFT code, at constant volume.", "known_error": "They weren't checked against measurements. They leave out anharmonicity, expansion, the glass transition and the configurational entropy.", "heat_capacity_j_per_g_k": {"100 K": 0.13, "150 K": 0.199, "200 K": 0.256, "250 K": 0.3, "300 K": 0.333, "400 K": 0.377, "500 K": 0.403, "600 K": 0.419}, "vibrational_entropy_at_300_k_j_per_k_and_mole_of_atoms": 18.3, "zero_point_energy_mev_per_atom": 75.1}, "vibrations": {"method": "Our sums over the same harmonic r²SCAN+rVV10 modes and Allen–Feldman diffusivities of our DFT code, with the cells pooled. A participation ratio is 1 where all atoms share a mode's energy equally.", "known_error": "They weren't checked against measurements. In four cells of various glasses, VASP's wavenumbers agreed within about 5 cm⁻¹ (root mean square). So small a cell describes the lowest band poorly, and overstates a localised mode's participation ratio.", "columns": ["per cent of the modes", "their mean diffusivity in mm²/s", "per cent of the conductivity at 300 K", "their mean participation ratio at Γ", "per cent of the infrared intensity at Γ, by the Born charges of every cell"], "by_wavenumber_per_cm": {"0 to 100": [8.3, 0.556, 19.7, 0.2, 0.6], "100 to 200": [16.4, 0.342, 23.1, 0.27, 3.9], "200 to 300": [14.5, 0.268, 14.9, 0.36, 12.6], "300 to 400": [13.8, 0.298, 14.1, 0.37, 20.6], "400 to 500": [13.6, 0.299, 12.1, 0.35, 21.9], "500 to 600": [12.0, 0.274, 8.2, 0.31, 14.9], "600 to 700": [8.2, 0.285, 4.7, 0.28, 7.9], "700 to 800": [6.4, 0.219, 2.3, 0.21, 6.5], "800 to 900": [4.1, 0.152, 0.8, 0.1, 4.9], "900 to 1000": [1.7, 0.066, 0.1, 0.04, 3.1], "1000 to 1100": [0.9, 0.077, 0.0, 0.04, 2.6], "1100 to 1200": [0.2, 0.036, 0.0, 0.02, 0.5]}}, "dielectric_response": {"method": "Perturbation theory in r²SCAN+rVV10 by our DFT code, on a shifted 2×2×2 mesh, with the ions' part from the harmonic modes at Γ. One soft mode can dominate that part in a cell, so these are medians over every cell.", "known_error": "These weren't themselves checked against measurements. In 356 oxide cells both constants were a median 2% above those of a method in VASP, whose static constant erred by about 25% against measured oxides. That one was 1.6 to 1.8 times too high for five of nine films with much La or Zr, and only 0.4 to 0.6 of the four highest measured constants, those of Nb₂O₅, SrTa₂O₆, LaLuO₃ and a bismuth borate.", "electronic_dielectric_constant": 3.86, "static_dielectric_constant": 15.8, "mean_born_charges_e": {"Al": 3.0, "Hf": 4.86, "O": -2.3, "Si": 3.56, "Zr": 5.01}}, "run_times": ["r²SCAN+rVV10 relaxation, perturbation theory with a field and Allen–Feldman sums in our DFT code, 6 runs (96 to 104 atoms): 613 to 809 s each on 16 vCPUs (AMD EPYC)."]}